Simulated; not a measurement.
{"formula": "Sr2Ir4SnSb3", "space_group": "P-4m2", "property": "Bader charges", "method": {"name": "r²SCAN, with Bader's analysis of the density", "program": "our DFT code", "known_error": "In our tests on over 100 crystals, our DFT code's and VASP's mean charges of an element differed by 0.01 e in the median, and by about 0.3 e at most, in perchlorates, where our DFT code's match a calculation with all the electrons."}, "notes": ["Sites are numbered by element in the order of the structure's list, and are given only where an element's atoms differ by 0.05 e or more.", "A Bader charge is not an oxidation state: in a salt it's usually smaller, and in an alloy it also counts how the atoms share the space.", "Our own script averages the atoms' charges, and gives any maximum of the density on a bond between two like atoms of a non-metal or metalloid to those atoms.", "Electrons between the atoms, as in an electride, count as an atom's unless the density has a maximum there.", "The values leave out spin–orbit coupling."], "structure": {"cell": {"a": 4.481, "c": 10.921}, "sites": [["Sr", "2g", 0, 0.5, 0.2498], ["Ir", "1a", 0, 0, 0], ["Ir", "1b", 0.5, 0.5, 0], ["Ir", "2g", 0, 0.5, 0.6293], ["Sn", "1c", 0.5, 0.5, 0.5], ["Sb", "1d", 0, 0, 0.5], ["Sb", "2g", 0, 0.5, 0.867]], "relaxed_in": "r²SCAN", "starting_structure": "a calculated one from the Alexandria database"}, "values": {"mean_charges_e": {"Sr": 1.42, "Ir": -1.11, "Sn": 0.62, "Sb": 0.33}, "charges_of_unlike_sites_e": {"Ir1": -0.83, "Ir2": -0.84, "Ir3": -1.39}, "mean_basin_volumes_Å3": {"Sr": 18.1, "Ir": 24.9, "Sn": 19.0, "Sb": 21.5}}, "ground_state": {"method": "r²SCAN", "program": "our DFT code", "energy_above_hull_meV_per_atom": 16, "magnetic_order": "none"}, "run_times": {"this_property": ["Our DFT code, r²SCAN single point with Bader charges (10 atoms, 384 k-points): 40 s on 4 vCPUs (AMD EPYC)."]}}